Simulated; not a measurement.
{"formula": "SrHgOSe", "space_group": "P6_3mc", "property": "orbital make-up of the electronic states", "method": {"name": "r²SCAN, with Löwdin's projections of the states", "program": "our DFT code", "known_error": "In our tests on 61 crystals, our DFT code and VASP agreed within 0.05 eV on a centre and 1 point on a share nine times in ten, but another choice of orbitals often changes a share by 10 to 60% of itself, and typically moves a centre by 0.1 eV, or by 0.3 for an early metal's d and 0.7 for a metal's p."}, "notes": ["Our DFT code projects the states on free atoms' orbitals, made orthogonal by Löwdin's method, and our own script averages over energy, so counts and shares are approximate.", "A shell's centre is the mean energy of the middle 80% of its filled states, over all its element's atoms, and its marks are the means around their 10% and 90% points. Its count includes its share of the bonds, so a formally empty shell has one too.", "What a shell has below the lowest energy that is counted, as in the 2s bands of N, O and F, is left out, so its count can be short.", "Energies are from the valence-band top, and states are counted down to −12 eV, or −17 for Hg 5d. A shell may have gaps between its marks, so its centre is a mean and needn't be a level. Weight in a distant band can pull a mark far out, and the centre too.", "The shares of the highest filled and the lowest empty state are means over any states that are degenerate with them. Those within 0.3 eV can differ, since a flatter band nearby can outweigh that state.", "The empty d shell of Sr is projected on for the shares, and not for the counts.", "The d shell of Sr is wide enough to take in part of the neighbours' states, so its weight in the filled states can be too high.", "These states are calculated without spin–orbit coupling, which would split Hg 5d and Se 4p."], "caution": "Some of these results are doubtful; see the notes after them.", "structure": {"cell": {"a": 4.156, "c": 12.546}, "sites": [["Sr", "2b", "1/3", "2/3", 0], ["Hg", "2a", 0, 0, 0.2202], ["O", "2a", 0, 0, 0.0471], ["Se", "2b", "1/3", "2/3", 0.3165]], "relaxed_in": "r²SCAN", "starting_structure": "a calculated one from the Open Quantum Materials Database"}, "values": {"filled_shells": {"Hg 5d": {"electrons_per_atom": 9.9, "centre_eV": -6.36, "lower_mark_eV": -6.7, "upper_mark_eV": -4.8}, "O 2p": {"electrons_per_atom": 5.3, "centre_eV": -1.87, "lower_mark_eV": -4.0, "upper_mark_eV": -1.0}, "Se 4p": {"electrons_per_atom": 5.1, "centre_eV": -2.11, "lower_mark_eV": -5.4, "upper_mark_eV": -0.6}}, "shares_within_0.3_eV_of_the_valence_band_top_percent": {"Se 4p": 80, "Hg 5d": 9, "O 2p": 7, "Sr 4d": 2, "the rest": 2}, "shares_within_0.3_eV_of_the_conduction_band_bottom_percent": {"Se 4p": 19, "O 2p": 8, "the rest": 72}, "shares_of_the_highest_filled_state_percent": {"Se 4p": 81, "Hg 5d": 9, "O 2p": 8, "Sr 4d": 1, "the rest": 1}, "shares_of_the_lowest_empty_state_percent": {"Se 4p": 14, "O 2p": 6, "the rest": 80}}, "ground_state": {"method": "r²SCAN", "program": "our DFT code", "energy_above_hull_meV_per_atom": 88, "magnetic_order": "none"}, "notes_on_the_results": {"notes": ["The rest of the states lies in shells that aren't named, such as most elements' outer s, or in no orbital, as between the atoms. At the conduction-band bottom it is so large that the named shells are a poor description. Most metals' empty p shells aren't projected on, so their neighbours' counts and shares take in part of that weight.", "The remaining notes are on the crystal's structure and ground state.", "Without spin–orbit coupling, a narrow gap in r²SCAN of a compound of Sb, Te, Hg or Tl can be too wide as well as too narrow."]}, "run_times": {"this_property": ["Our DFT code, r²SCAN single point with density of states, 2 runs (8 atoms, 192 k-points, 1,280-point k-mesh for the density of states): 16 to 18 s each on 16 vCPUs (Intel Xeon).", "Of these, the runs added for the analysis of the shells (methods run: r²SCAN) used 4.8 vCPU-minutes.", "Of these, the runs added for the analysis of the band edges (methods run: r²SCAN) used 4.3 vCPU-minutes.", "A calculation may also rest on runs that weren't added for it."]}}